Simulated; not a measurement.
{"formula": "LiFe6Ge4", "space_group": "R-3m", "property": "orbital make-up of the electronic states", "method": {"name": "r²SCAN, with Löwdin's projections of the states", "program": "our DFT code", "known_error": "In our tests on 61 crystals, our DFT code and VASP agreed within 0.05 eV on a centre and 1 point on a share nine times in ten, but another choice of orbitals often changes a share by 10 to 60% of itself, and typically moves a centre by 0.1 eV, or by 0.3 for an early metal's d and 0.7 for a metal's p."}, "notes": ["Our DFT code projects the states on free atoms' orbitals, made orthogonal by Löwdin's method, and our own script averages over energy, so counts and shares are approximate.", "A shell's centre is the mean energy of the middle 80% of its filled states, over all its element's atoms, and its marks are the means around their 10% and 90% points. Its count includes its share of the bonds, so a formally empty shell has one too.", "Energies are from the Fermi level, and states are counted down to −12 eV, or −17 for Ge 4s and Ge 4p. A shell may have gaps between its marks, so its centre is a mean and needn't be a level. Weight in a distant band can pull a mark far out, and the centre too.", "Densities of states are of both spins, and are converged to about 5%, except beside narrow peaks and in dips. Those at the Fermi level are averaged over about 0.1 eV, so beside a steep edge they take in its tail.", "The rest of the states lies in shells that aren't named, such as most elements' outer s, or in no orbital, as between the atoms. Most metals' empty p shells aren't projected on, so their neighbours' counts and shares take in part of that weight.", "The remaining notes are on the crystal's structure and ground state.", "r²SCAN can give a metal moments that are too large, or that the real one lacks, and can choose the wrong order."], "structure": {"cell": {"a": 5.043, "c": 19.687}, "sites": [["Li", "3a", 0, 0, 0], ["Fe", "18h", 0.1698, 0.8302, 0.2298], ["Ge", "6c", 0, 0, 0.1269], ["Ge", "6c", 0, 0, 0.3328]], "relaxed_in": "r²SCAN", "starting_structure": "a measured one from the Crystallography Open Database"}, "values": {"filled_shells": {"Fe 3d": {"electrons_per_atom": 6.8, "centre_eV": -2.84, "lower_mark_eV": -4.9, "upper_mark_eV": -0.9}, "Ge 4s": {"electrons_per_atom": 1.5, "centre_eV": -9.52, "lower_mark_eV": -11.5, "upper_mark_eV": -4.3}, "Ge 4p": {"electrons_per_atom": 3.2, "centre_eV": -4.02, "lower_mark_eV": -7.2, "upper_mark_eV": -1.2}}, "states_at_the_fermi_level_per_eV_per_atom": 0.34, "mean_states_per_eV_per_atom_in_ranges_from_the_fermi_level": {"−1.5 to 0 eV": 0.59, "−0.3 to 0 eV": 0.5, "0 to 0.3 eV": 0.34, "0 to 1.5 eV": 0.69}, "shares_at_the_fermi_level_percent": {"Fe 3d": 71, "Ge 4p": 20, "Ge 4s": 3, "the rest": 5}, "states_at_the_fermi_level_per_eV_per_atom_of_its_element": {"Fe 3d": 0.44, "Ge 4s": 0.031, "Ge 4p": 0.19}}, "ground_state": {"method": "r²SCAN", "program": "our DFT code", "energy_above_hull_meV_per_atom": 0, "magnetic_order": "antiferromagnetic"}, "notes_on_the_results": {"notes": ["Within 1.5 eV of the Fermi level the density of states, per eV and atom and averaged over about 0.1 eV, is highest (1.30) at the upper end of that range. Within 1.5 eV of the Fermi level it is lowest (0.30) at −0.45 eV."]}, "run_times": {"this_property": ["Our DFT code, r²SCAN single point with density of states (22 atoms, 8×8×8 k-mesh, 15×15×15 k-mesh for the density of states, spin-polarised): 13 min on 16 vCPUs (AMD EPYC)."]}}